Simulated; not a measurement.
{"formula": "Be", "space_group": "P6_3/mmc", "property": "optical phonons", "units": {"highest phonon at Γ without LO–TO splitting": "cm⁻¹", "highest phonon at Γ with LO–TO splitting": "cm⁻¹"}, "notes": ["The starting structure is a measured one from the Crystallography Open Database, with 2 atoms in the primitive cell.", "A method without structure_from relaxed the crystal itself. Its time sums all of its runs on this crystal, with any search of magnetic orders. A method with structure_from starts from that ground state, whose runs its time leaves out, and so does one with relaxed_again_from, which then relaxes the crystal by its own method. Runs on elements and free atoms, which many crystals share, are mostly left out too. Machines differ, so like runs' times can differ severalfold. K-points are counted before symmetry."], "calculated": {"learned potentials": [{"method": "PET-MAD, harmonic, on a structure that the potential relaxed and DFT didn't", "program": "the learned potential PET-MAD", "relaxed_again_from": "r²SCAN", "calculation": "harmonic phonons in a learned potential", "qualified_as": {"highest phonon at Γ with LO–TO splitting": "the same as without the splitting, since it has no polar mode"}, "values": {"highest phonon at Γ without LO–TO splitting": 658, "highest phonon at Γ with LO–TO splitting": 658}, "vCPU_hours": 0.019, "longest_run": "phonopy, phonon spectrum and thermal properties from given force constants (2 atoms): 1 s on 4 vCPUs (Intel Xeon)"}, {"method": "PET-OMAD, harmonic, on a structure that the potential relaxed and DFT didn't", "program": "the learned potential PET-OMAD", "relaxed_again_from": "r²SCAN", "calculation": "harmonic phonons in a learned potential", "qualified_as": {"highest phonon at Γ with LO–TO splitting": "the same as without the splitting, since it has no polar mode"}, "values": {"highest phonon at Γ without LO–TO splitting": 701, "highest phonon at Γ with LO–TO splitting": 701}, "vCPU_hours": 0.013, "longest_run": "phonopy, phonon spectrum and thermal properties from given force constants (2 atoms): 1 s on 4 vCPUs (Intel Xeon)"}, {"method": "PET-OMat, harmonic, on a structure that the potential relaxed and DFT didn't", "program": "the learned potential PET-OMat", "relaxed_again_from": "r²SCAN", "calculation": "harmonic phonons in a learned potential", "qualified_as": {"highest phonon at Γ with LO–TO splitting": "the same as without the splitting, since it has no polar mode"}, "values": {"highest phonon at Γ without LO–TO splitting": 726, "highest phonon at Γ with LO–TO splitting": 726}, "vCPU_hours": 0.019, "longest_run": "phonopy, phonon spectrum and thermal properties from given force constants (2 atoms): 1 s on 4 vCPUs (Intel Xeon)"}], "the local density approximation": [{"method": "LDA", "program": "our DFT code", "structure_from": "LDA", "calculation": "lattice dynamics at Γ", "qualified_as": {"highest phonon at Γ with LO–TO splitting": "the same as without the splitting, since it has no polar mode"}, "values": {"highest phonon at Γ without LO–TO splitting": 715, "highest phonon at Γ with LO–TO splitting": 715}, "vCPU_hours": 0.022, "longest_run": "Our DFT code, LDA DFPT Γ-point phonons with their ground state (2 atoms, 15,979 k-points): 5 s on 16 vCPUs (AMD EPYC)"}], "GGAs": [{"method": "AM05", "program": "VASP 6.6.1", "structure_from": "AM05", "calculation": "lattice dynamics at Γ", "qualified_as": {"highest phonon at Γ with LO–TO splitting": "the same as without the splitting, since it has no polar mode"}, "values": {"highest phonon at Γ without LO–TO splitting": 711, "highest phonon at Γ with LO–TO splitting": 711}}, {"method": "BLYP", "program": "our DFT code", "structure_from": "BLYP", "calculation": "lattice dynamics at Γ", "qualified_as": {"highest phonon at Γ with LO–TO splitting": "the same as without the splitting, since it has no polar mode"}, "values": {"highest phonon at Γ without LO–TO splitting": 647, "highest phonon at Γ with LO–TO splitting": 647}, "vCPU_hours": 0.036, "longest_run": "Our DFT code, BLYP DFPT Γ-point phonons with their ground state (2 atoms, 15,138 k-points): 8 s on 16 vCPUs (AMD EPYC)"}, {"method": "PBE", "program": "our DFT code", "structure_from": "PBE", "calculation": "lattice dynamics at Γ", "qualified_as": {"highest phonon at Γ with LO–TO splitting": "the same as without the splitting, since it has no polar mode"}, "values": {"highest phonon at Γ without LO–TO splitting": 689, "highest phonon at Γ with LO–TO splitting": 689}, "vCPU_hours": 0.022, "longest_run": "Our DFT code, PBE DFPT Γ-point phonons with their ground state (2 atoms, 15,138 k-points): 5 s on 16 vCPUs (AMD EPYC)"}, {"method": "PBEsol", "program": "our DFT code", "structure_from": "PBEsol", "calculation": "lattice dynamics at Γ", "qualified_as": {"highest phonon at Γ with LO–TO splitting": "the same as without the splitting, since it has no polar mode"}, "values": {"highest phonon at Γ without LO–TO splitting": 698, "highest phonon at Γ with LO–TO splitting": 698}, "vCPU_hours": 0.022, "longest_run": "Our DFT code, PBEsol DFPT Γ-point phonons with their ground state (2 atoms, 15,138 k-points): 5 s on 16 vCPUs (AMD EPYC)"}, {"method": "PBEsol, harmonic, on the crystal relaxed again in that", "program": "our DFT code", "relaxed_again_from": "r²SCAN", "calculation": "harmonic phonons", "qualified_as": {"highest phonon at Γ with LO–TO splitting": "the same as without the splitting, since it has no polar mode"}, "values": {"highest phonon at Γ without LO–TO splitting": 698, "highest phonon at Γ with LO–TO splitting": 698}, "vCPU_hours": 6.5, "longest_run": "Our DFT code, PBEsol single point (16 atoms, 3,072 k-points): 37 s on 16 vCPUs (Intel Xeon)"}, {"method": "revPBE", "program": "our DFT code", "structure_from": "revPBE", "calculation": "lattice dynamics at Γ", "qualified_as": {"highest phonon at Γ with LO–TO splitting": "the same as without the splitting, since it has no polar mode"}, "values": {"highest phonon at Γ without LO–TO splitting": 679, "highest phonon at Γ with LO–TO splitting": 679}, "vCPU_hours": 0.04, "longest_run": "Our DFT code, revPBE DFPT Γ-point phonons with their ground state (2 atoms, 15,138 k-points): 9 s on 16 vCPUs (AMD EPYC)"}, {"method": "RPBE", "program": "our DFT code", "structure_from": "RPBE", "calculation": "lattice dynamics at Γ", "qualified_as": {"highest phonon at Γ with LO–TO splitting": "the same as without the splitting, since it has no polar mode"}, "values": {"highest phonon at Γ without LO–TO splitting": 678, "highest phonon at Γ with LO–TO splitting": 678}, "vCPU_hours": 0.022, "longest_run": "Our DFT code, RPBE DFPT Γ-point phonons with their ground state (2 atoms, 15,138 k-points): 5 s on 16 vCPUs (AMD EPYC)"}], "GGAs with dispersion forces": [{"method": "BEEF-vdW", "program": "VASP 6.6.1", "structure_from": "BEEF-vdW", "calculation": "lattice dynamics at Γ", "qualified_as": {"highest phonon at Γ with LO–TO splitting": "the same as without the splitting, since it has no polar mode"}, "values": {"highest phonon at Γ without LO–TO splitting": 708, "highest phonon at Γ with LO–TO splitting": 708}}, {"method": "optB86b-vdW", "program": "VASP 6.6.1", "structure_from": "optB86b-vdW", "calculation": "lattice dynamics at Γ", "qualified_as": {"highest phonon at Γ with LO–TO splitting": "the same as without the splitting, since it has no polar mode"}, "values": {"highest phonon at Γ without LO–TO splitting": 694, "highest phonon at Γ with LO–TO splitting": 694}}, {"method": "optB88-vdW", "program": "VASP 6.6.1", "structure_from": "optB88-vdW", "calculation": "lattice dynamics at Γ", "qualified_as": {"highest phonon at Γ with LO–TO splitting": "the same as without the splitting, since it has no polar mode"}, "values": {"highest phonon at Γ without LO–TO splitting": 680, "highest phonon at Γ with LO–TO splitting": 680}}, {"method": "PBE+D3", "program": "our DFT code", "structure_from": "PBE+D3", "calculation": "lattice dynamics at Γ", "qualified_as": {"highest phonon at Γ with LO–TO splitting": "the same as without the splitting, since it has no polar mode"}, "values": {"highest phonon at Γ without LO–TO splitting": 753, "highest phonon at Γ with LO–TO splitting": 753}, "vCPU_hours": 0.027, "longest_run": "Our DFT code, PBE+D3 DFPT Γ-point phonons with their ground state (2 atoms, 15,979 k-points): 6 s on 16 vCPUs (AMD EPYC)"}, {"method": "rev-vdW-DF2", "program": "VASP 6.6.1", "structure_from": "rev-vdW-DF2", "calculation": "lattice dynamics at Γ", "qualified_as": {"highest phonon at Γ with LO–TO splitting": "the same as without the splitting, since it has no polar mode"}, "values": {"highest phonon at Γ without LO–TO splitting": 694, "highest phonon at Γ with LO–TO splitting": 694}}, {"method": "revPBE+D3", "program": "our DFT code", "structure_from": "revPBE+D3", "calculation": "lattice dynamics at Γ", "qualified_as": {"highest phonon at Γ with LO–TO splitting": "the same as without the splitting, since it has no polar mode"}, "values": {"highest phonon at Γ without LO–TO splitting": 807, "highest phonon at Γ with LO–TO splitting": 807}, "vCPU_hours": 0.022, "longest_run": "Our DFT code, revPBE+D3 DFPT Γ-point phonons with their ground state (2 atoms, 17,100 k-points): 5 s on 16 vCPUs (AMD EPYC)"}, {"method": "rVV10", "program": "VASP 6.6.1", "structure_from": "rVV10", "calculation": "lattice dynamics at Γ", "qualified_as": {"highest phonon at Γ with LO–TO splitting": "the same as without the splitting, since it has no polar mode"}, "values": {"highest phonon at Γ without LO–TO splitting": 715, "highest phonon at Γ with LO–TO splitting": 715}}, {"method": "vdW-DF-cx", "program": "VASP 6.6.1", "structure_from": "vdW-DF-cx", "calculation": "lattice dynamics at Γ", "qualified_as": {"highest phonon at Γ with LO–TO splitting": "the same as without the splitting, since it has no polar mode"}, "values": {"highest phonon at Γ without LO–TO splitting": 691, "highest phonon at Γ with LO–TO splitting": 691}}, {"method": "vdW-DF2", "program": "VASP 6.6.1", "structure_from": "vdW-DF2", "calculation": "lattice dynamics at Γ", "qualified_as": {"highest phonon at Γ with LO–TO splitting": "the same as without the splitting, since it has no polar mode"}, "values": {"highest phonon at Γ without LO–TO splitting": 693, "highest phonon at Γ with LO–TO splitting": 693}}, {"method": "vdW-DF3-opt2", "program": "VASP 6.6.1", "structure_from": "vdW-DF3-opt2", "calculation": "lattice dynamics at Γ", "qualified_as": {"highest phonon at Γ with LO–TO splitting": "the same as without the splitting, since it has no polar mode"}, "values": {"highest phonon at Γ without LO–TO splitting": 697, "highest phonon at Γ with LO–TO splitting": 697}}], "meta-GGAs": [{"method": "LAK", "program": "VASP 6.6.1", "structure_from": "LAK", "calculation": "lattice dynamics at Γ", "qualified_as": {"highest phonon at Γ with LO–TO splitting": "the same as without the splitting, since it has no polar mode"}, "values": {"highest phonon at Γ without LO–TO splitting": 723, "highest phonon at Γ with LO–TO splitting": 723}}, {"method": "MS2", "program": "VASP 6.6.1", "structure_from": "MS2", "calculation": "lattice dynamics at Γ", "qualified_as": {"highest phonon at Γ with LO–TO splitting": "the same as without the splitting, since it has no polar mode"}, "values": {"highest phonon at Γ without LO–TO splitting": 690, "highest phonon at Γ with LO–TO splitting": 690}}, {"method": "OFR2", "program": "VASP 6.6.1", "structure_from": "OFR2", "calculation": "lattice dynamics at Γ", "qualified_as": {"highest phonon at Γ with LO–TO splitting": "the same as without the splitting, since it has no polar mode"}, "values": {"highest phonon at Γ without LO–TO splitting": 707, "highest phonon at Γ with LO–TO splitting": 707}}, {"method": "revTPSS", "program": "VASP 6.6.1", "structure_from": "revTPSS", "calculation": "lattice dynamics at Γ", "qualified_as": {"highest phonon at Γ with LO–TO splitting": "the same as without the splitting, since it has no polar mode"}, "values": {"highest phonon at Γ without LO–TO splitting": 712, "highest phonon at Γ with LO–TO splitting": 712}}, {"method": "r²SCAN", "program": "our DFT code", "structure_from": "r²SCAN", "calculation": "lattice dynamics at Γ", "qualified_as": {"highest phonon at Γ with LO–TO splitting": "the same as without the splitting, since it has no polar mode"}, "values": {"highest phonon at Γ without LO–TO splitting": 710, "highest phonon at Γ with LO–TO splitting": 710}, "vCPU_hours": 0.036, "longest_run": "Our DFT code, r²SCAN DFPT Γ-point phonons with their ground state (2 atoms, 15,138 k-points): 8 s on 16 vCPUs (AMD EPYC)"}, {"method": "r²SCAN+D3", "program": "our DFT code", "structure_from": "r²SCAN+D3", "calculation": "lattice dynamics at Γ", "qualified_as": {"highest phonon at Γ with LO–TO splitting": "the same as without the splitting, since it has no polar mode"}, "values": {"highest phonon at Γ without LO–TO splitting": 736, "highest phonon at Γ with LO–TO splitting": 736}, "vCPU_hours": 0.076, "longest_run": "Our DFT code, r²SCAN+D3 DFPT Γ-point phonons with their ground state (2 atoms, 15,979 k-points): 17 s on 16 vCPUs (AMD EPYC)"}, {"method": "r²SCAN+D4", "program": "our DFT code", "structure_from": "r²SCAN+D4", "calculation": "lattice dynamics at Γ", "qualified_as": {"highest phonon at Γ with LO–TO splitting": "the same as without the splitting, since it has no polar mode"}, "values": {"highest phonon at Γ without LO–TO splitting": 716, "highest phonon at Γ with LO–TO splitting": 716}, "vCPU_hours": 0.067, "longest_run": "Our DFT code, r²SCAN+D4 finite-difference Γ-point phonons with their ground state (2 atoms, 15,138 k-points): 15 s on 16 vCPUs (AMD EPYC)"}, {"method": "r²SCAN+rVV10", "program": "our DFT code", "structure_from": "r²SCAN+rVV10", "calculation": "lattice dynamics at Γ", "qualified_as": {"highest phonon at Γ with LO–TO splitting": "the same as without the splitting, since it has no polar mode"}, "values": {"highest phonon at Γ without LO–TO splitting": 713, "highest phonon at Γ with LO–TO splitting": 713}, "vCPU_hours": 0.036, "longest_run": "Our DFT code, r²SCAN+rVV10 finite-difference Γ-point phonons with their ground state (2 atoms, 15,138 k-points): 8 s on 16 vCPUs (AMD EPYC)"}, {"method": "r²SCAN, harmonic", "program": "our DFT code", "structure_from": "r²SCAN", "calculation": "harmonic phonons", "qualified_as": {"highest phonon at Γ with LO–TO splitting": "the same as without the splitting, since it has no polar mode"}, "values": {"highest phonon at Γ without LO–TO splitting": 709, "highest phonon at Γ with LO–TO splitting": 709}, "vCPU_hours": 4.1, "longest_run": "Our DFT code, r²SCAN single point (12 atoms, 3,600 k-points): 34 s on 16 vCPUs (Intel Xeon)"}, {"method": "r²SCAN-L", "program": "VASP 6.6.1", "structure_from": "r²SCAN-L", "calculation": "lattice dynamics at Γ", "qualified_as": {"highest phonon at Γ with LO–TO splitting": "the same as without the splitting, since it has no polar mode"}, "values": {"highest phonon at Γ without LO–TO splitting": 709, "highest phonon at Γ with LO–TO splitting": 709}}, {"method": "SCAN", "program": "VASP 6.6.1", "structure_from": "SCAN", "calculation": "lattice dynamics at Γ", "qualified_as": {"highest phonon at Γ with LO–TO splitting": "the same as without the splitting, since it has no polar mode"}, "values": {"highest phonon at Γ without LO–TO splitting": 692, "highest phonon at Γ with LO–TO splitting": 692}}], "hybrid functionals": [{"method": "B3LYP", "program": "our DFT code", "structure_from": "B3LYP", "calculation": "lattice dynamics at Γ", "qualified_as": {"highest phonon at Γ with LO–TO splitting": "the same as without the splitting, since it has no polar mode"}, "values": {"highest phonon at Γ without LO–TO splitting": 679, "highest phonon at Γ with LO–TO splitting": 679}, "vCPU_hours": 1.3, "longest_run": "Our DFT code, B3LYP finite-difference Γ-point phonons with their ground state (2 atoms, 15,979 k-points): 2.5 min on 32 vCPUs (AMD EPYC)"}, {"method": "HSE06", "program": "our DFT code", "structure_from": "HSE06", "calculation": "lattice dynamics at Γ", "qualified_as": {"highest phonon at Γ with LO–TO splitting": "the same as without the splitting, since it has no polar mode"}, "values": {"highest phonon at Γ without LO–TO splitting": 710, "highest phonon at Γ with LO–TO splitting": 710}, "vCPU_hours": 1.6, "longest_run": "Our DFT code, HSE06 finite-difference Γ-point phonons with their ground state (2 atoms, 15,979 k-points): 3.0 min on 32 vCPUs (Intel Xeon)"}, {"method": "HSE06+D3", "program": "our DFT code", "structure_from": "HSE06+D3", "calculation": "lattice dynamics at Γ", "qualified_as": {"highest phonon at Γ with LO–TO splitting": "the same as without the splitting, since it has no polar mode"}, "values": {"highest phonon at Γ without LO–TO splitting": 770, "highest phonon at Γ with LO–TO splitting": 770}, "vCPU_hours": 2.4, "longest_run": "Our DFT code, HSE06+D3 finite-difference Γ-point phonons with their ground state (2 atoms, 15,979 k-points): 4.5 min on 32 vCPUs (Intel Xeon)"}, {"method": "HSEsol", "program": "our DFT code", "structure_from": "HSEsol", "calculation": "lattice dynamics at Γ", "qualified_as": {"highest phonon at Γ with LO–TO splitting": "the same as without the splitting, since it has no polar mode"}, "values": {"highest phonon at Γ without LO–TO splitting": 717, "highest phonon at Γ with LO–TO splitting": 717}, "vCPU_hours": 2.1, "longest_run": "Our DFT code, HSEsol finite-difference Γ-point phonons with their ground state (2 atoms, 15,979 k-points): 3.9 min on 32 vCPUs (Intel Xeon)"}, {"method": "PBE0", "program": "our DFT code", "structure_from": "PBE0", "calculation": "lattice dynamics at Γ", "qualified_as": {"highest phonon at Γ with LO–TO splitting": "the same as without the splitting, since it has no polar mode"}, "values": {"highest phonon at Γ without LO–TO splitting": 715, "highest phonon at Γ with LO–TO splitting": 715}, "vCPU_hours": 1.8, "longest_run": "Our DFT code, PBE0 finite-difference Γ-point phonons with their ground state (2 atoms, 15,979 k-points): 3.5 min on 32 vCPUs (AMD EPYC)"}, {"method": "r²SCAN0", "program": "our DFT code", "structure_from": "r²SCAN0", "calculation": "lattice dynamics at Γ", "qualified_as": {"highest phonon at Γ with LO–TO splitting": "the same as without the splitting, since it has no polar mode"}, "values": {"highest phonon at Γ without LO–TO splitting": 727, "highest phonon at Γ with LO–TO splitting": 727}, "vCPU_hours": 0.94, "longest_run": "Our DFT code, r²SCAN0 finite-difference Γ-point phonons with their ground state (2 atoms, 15,979 k-points): 1.8 min on 32 vCPUs (AMD EPYC)"}, {"method": "r²SCANh", "program": "our DFT code", "structure_from": "r²SCANh", "calculation": "lattice dynamics at Γ", "qualified_as": {"highest phonon at Γ with LO–TO splitting": "the same as without the splitting, since it has no polar mode"}, "values": {"highest phonon at Γ without LO–TO splitting": 720, "highest phonon at Γ with LO–TO splitting": 720}, "vCPU_hours": 0.79, "longest_run": "Our DFT code, r²SCANh finite-difference Γ-point phonons with their ground state (2 atoms, 15,138 k-points): 89 s on 32 vCPUs (AMD EPYC)"}]}, "without_a_value": [{"methods": ["the dielectric response, on r²SCAN in our DFT code"], "why": "Our set-up doesn't run it: A permittivity needs an insulator, and this crystal has no gap, or almost none. That goes by its ground state in r²SCAN, and not by the real crystal."}, {"methods": ["the dielectric response, on HSE06 in our DFT code"], "why": "Our set-up doesn't run it: A permittivity needs an insulator, and this crystal has no gap, or almost none. That goes by its ground state in HSE06, and not by the real crystal."}, {"methods": ["the dielectric response, on HSE06+D3 in our DFT code"], "why": "Our set-up doesn't run it: A permittivity needs an insulator, and this crystal has no gap, or almost none. That goes by its ground state in HSE06+D3, and not by the real crystal."}, {"methods": ["the dielectric response, on HSEsol in our DFT code"], "why": "Our set-up doesn't run it: A permittivity needs an insulator, and this crystal has no gap, or almost none. That goes by its ground state in HSEsol, and not by the real crystal."}, {"methods": ["the dielectric response, on PBE0 in our DFT code"], "why": "Our set-up doesn't run it: A permittivity needs an insulator, and this crystal has no gap, or almost none. That goes by its ground state in PBE0, and not by the real crystal."}, {"methods": ["the dielectric response, on B3LYP in our DFT code"], "why": "Our set-up doesn't run it: A permittivity needs an insulator, and this crystal has no gap, or almost none. That goes by its ground state in B3LYP, and not by the real crystal."}, {"methods": ["the dielectric response, on r²SCANh in our DFT code"], "why": "Our set-up doesn't run it: A permittivity needs an insulator, and this crystal has no gap, or almost none. That goes by its ground state in r²SCANh, and not by the real crystal."}, {"methods": ["the dielectric response, on r²SCAN0 in our DFT code"], "why": "Our set-up doesn't run it: A permittivity needs an insulator, and this crystal has no gap, or almost none. That goes by its ground state in r²SCAN0, and not by the real crystal."}, {"methods": ["the dielectric response, on LDA in our DFT code"], "why": "Our set-up doesn't run it: A permittivity needs an insulator, and this crystal has no gap, or almost none. That goes by its ground state in LDA, and not by the real crystal."}, {"methods": ["the dielectric response, on PBEsol in our DFT code"], "why": "Our set-up doesn't run it: A permittivity needs an insulator, and this crystal has no gap, or almost none. That goes by its ground state in PBEsol, and not by the real crystal."}, {"methods": ["the dielectric response, on RPBE in our DFT code"], "why": "Our set-up doesn't run it: A permittivity needs an insulator, and this crystal has no gap, or almost none. That goes by its ground state in RPBE, and not by the real crystal."}, {"methods": ["the dielectric response, on revPBE in our DFT code"], "why": "Our set-up doesn't run it: A permittivity needs an insulator, and this crystal has no gap, or almost none. That goes by its ground state in revPBE, and not by the real crystal."}, {"methods": ["the dielectric response, on BLYP in our DFT code"], "why": "Our set-up doesn't run it: A permittivity needs an insulator, and this crystal has no gap, or almost none. That goes by its ground state in BLYP, and not by the real crystal."}, {"methods": ["the dielectric response, on revPBE+D3 in our DFT code"], "why": "Our set-up doesn't run it: A permittivity needs an insulator, and this crystal has no gap, or almost none. That goes by its ground state in revPBE+D3, and not by the real crystal."}, {"methods": ["the dielectric response, on r²SCAN+rVV10 in our DFT code"], "why": "Our set-up doesn't run it: A permittivity needs an insulator, and this crystal has no gap, or almost none. That goes by its ground state in r²SCAN+rVV10, and not by the real crystal."}, {"methods": ["the dielectric response, on r²SCAN+D3 in our DFT code"], "why": "Our set-up doesn't run it: A permittivity needs an insulator, and this crystal has no gap, or almost none. That goes by its ground state in r²SCAN+D3, and not by the real crystal."}, {"methods": ["the dielectric response, on r²SCAN+D4 in our DFT code"], "why": "Our set-up doesn't run it: A permittivity needs an insulator, and this crystal has no gap, or almost none. That goes by its ground state in r²SCAN+D4, and not by the real crystal."}, {"methods": ["the dielectric response, on PBE in our DFT code"], "why": "Our set-up doesn't run it: A permittivity needs an insulator, and this crystal has no gap, or almost none. That goes by its ground state in PBE, and not by the real crystal."}, {"methods": ["the dielectric response, on PBE+D3 in our DFT code"], "why": "Our set-up doesn't run it: A permittivity needs an insulator, and this crystal has no gap, or almost none. That goes by its ground state in PBE+D3, and not by the real crystal."}]}